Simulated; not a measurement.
{"series": "Core levels after adsorption of ZnMe2 on bare silicides and aluminides", "what_changes": "the compound", "about": "These values are gathered from the members' own records, and the series may have further members that aren't given here. A pair of members is compared in the methods that have both. The methods disagree on it if two put it in opposite orders, each by more than any stated margin, and it's otherwise too close to tell if one is within that margin. Signs are counted likewise. A percentage is null where the mean size is within the margin. Agreement between methods doesn't show that they're right.", "quantities": [{"quantity": "Zn 2p3/2 binding energy from the Fermi level, in eV", "methods_and_checks": ["Plane-wave PAW DFT in VASP 6.6.1, as the difference of total energies with and without a core hole, corrected on a surface for the hole's periodic images. Each functional takes the same structure, which r²SCAN+rVV10 in our DFT code relaxed, mostly from a learned potential's proposal. Each element's binding energies are tied to one measured line, so the functionals' agreement on their size shows little, and it's their changes between members that test them. The runs have a frozen core, and on our test molecules r²SCAN's 2p shifts of Al, Si, P and S were on average 6 to 7% larger than all-electron PySCF's, by up to 0.6 eV, and some metals' were off by as large a share or more. A small shift whose initial- and final-state parts nearly cancel can be off by a larger one. A member with unlike atoms of an element gives the sort that its note names. Unless the quantity names an element, that atom can be of another element from one member to the next, as the one that binds comes first. Outside metals each face has its own zero, its vacuum level, so a change of binding energy between faces includes that of their potentials, and spectra wouldn't show it as it stands. Members can differ in their site and coverage, and their own records have the known errors."], "members": [{"member": "bare C54-TiSi₂(001)", "note": "2p3/2 of Zn in ZnMe2, bonded to 2 C, and to 2 Si and 2 Ti of the surface; its sort is unchecked against measurements", "r²SCAN": 1021.55, "RPBE": 1021.55, "PBEsol": 1021.58}, {"member": "bare NiAl(110)", "note": "2p3/2 of Zn in ZnMe2, bonded to 2 C, and to 2 Al of the surface; its sort is unchecked against measurements", "r²SCAN": 1021.19, "RPBE": 1021.22, "PBEsol": 1021.23}, {"member": "bare RuAl(110)", "note": "2p3/2 of Zn in ZnMe2, bonded to 2 C, and to 2 Ru of the surface; its sort is unchecked against measurements", "r²SCAN": 1021.23, "RPBE": 1021.27, "PBEsol": 1021.3}], "agreement": {"margin": 0.1, "all methods": {"on_each_member's_sign": {"agree": 3, "disagree": 0}, "on_each_pair's_order": {"agree": 2, "disagree": 0, "too_close_to_tell": 1}}, "RPBE against r²SCAN": {"on_each_member's_sign": {"agree": 3, "disagree": 0}, "on_each_pair's_order": {"agree": 2, "disagree": 0, "too_close_to_tell": 1}, "mean_difference": 0.0233, "mean_absolute_difference_as_percent_of_the_mean_size": 0.0, "mean_absolute_difference_in_changes_between_members_as_percent_of_their_mean_size": 11.1}, "PBEsol against r²SCAN": {"on_each_member's_sign": {"agree": 3, "disagree": 0}, "on_each_pair's_order": {"agree": 2, "disagree": 0, "too_close_to_tell": 1}, "mean_difference": 0.0467, "mean_absolute_difference_as_percent_of_the_mean_size": 0.0, "mean_absolute_difference_in_changes_between_members_as_percent_of_their_mean_size": 11.1}}}, {"quantity": "shift from free ZnMe2's Zn bonded to 2 C, in eV", "methods_and_checks": ["Plane-wave PAW DFT in VASP 6.6.1, as the difference of total energies with and without a core hole, corrected on a surface for the hole's periodic images. Each functional takes the same structure, which r²SCAN+rVV10 in our DFT code relaxed, mostly from a learned potential's proposal. Each element's binding energies are tied to one measured line, so the functionals' agreement on their size shows little, and it's their changes between members that test them. The runs have a frozen core, and on our test molecules r²SCAN's 2p shifts of Al, Si, P and S were on average 6 to 7% larger than all-electron PySCF's, by up to 0.6 eV, and some metals' were off by as large a share or more. A small shift whose initial- and final-state parts nearly cancel can be off by a larger one. A member with unlike atoms of an element gives the sort that its note names. Unless the quantity names an element, that atom can be of another element from one member to the next, as the one that binds comes first. Outside metals each face has its own zero, its vacuum level, so a change of binding energy between faces includes that of their potentials, and spectra wouldn't show it as it stands. Members can differ in their site and coverage, and their own records have the known errors."], "members": [{"member": "bare C54-TiSi₂(001)", "note": "2p3/2 of Zn in ZnMe2, bonded to 2 C, and to 2 Si and 2 Ti of the surface; counted from free ZnMe2's Zn bonded to 2 C; its sort is unchecked against measurements", "r²SCAN": -3.38, "RPBE": -3.35, "PBEsol": -3.23}, {"member": "bare NiAl(110)", "note": "2p3/2 of Zn in ZnMe2, bonded to 2 C, and to 2 Al of the surface; counted from free ZnMe2's Zn bonded to 2 C; its sort is unchecked against measurements", "r²SCAN": -2.67, "RPBE": -2.73, "PBEsol": -2.62}, {"member": "bare RuAl(110)", "note": "2p3/2 of Zn in ZnMe2, bonded to 2 C, and to 2 Ru of the surface; counted from free ZnMe2's Zn bonded to 2 C; its sort is unchecked against measurements", "r²SCAN": -2.71, "RPBE": -2.71, "PBEsol": -2.56}], "agreement": {"margin": 0.1, "all methods": {"on_each_member's_sign": {"agree": 3, "disagree": 0}, "on_each_pair's_order": {"agree": 2, "disagree": 0, "too_close_to_tell": 1}}, "RPBE against r²SCAN": {"on_each_member's_sign": {"agree": 3, "disagree": 0}, "on_each_pair's_order": {"agree": 2, "disagree": 0, "too_close_to_tell": 1}, "mean_difference": -0.01, "mean_absolute_difference_as_percent_of_the_mean_size": 1.0, "mean_absolute_difference_in_changes_between_members_as_percent_of_their_mean_size": 12.7}, "PBEsol against r²SCAN": {"on_each_member's_sign": {"agree": 3, "disagree": 0}, "on_each_pair's_order": {"agree": 2, "disagree": 0, "too_close_to_tell": 1}, "mean_difference": 0.117, "mean_absolute_difference_as_percent_of_the_mean_size": 4.0, "mean_absolute_difference_in_changes_between_members_as_percent_of_their_mean_size": 14.1}}}, {"quantity": "C 1s binding energy from the Fermi level, in eV", "methods_and_checks": ["Plane-wave PAW DFT in VASP 6.6.1, as the difference of total energies with and without a core hole, corrected on a surface for the hole's periodic images. Each functional takes the same structure, which r²SCAN+rVV10 in our DFT code relaxed, mostly from a learned potential's proposal. Each element's binding energies are tied to one measured line, so the functionals' agreement on their size shows little, and it's their changes between members that test them. The runs have a frozen core, and on our test molecules r²SCAN's 2p shifts of Al, Si, P and S were on average 6 to 7% larger than all-electron PySCF's, by up to 0.6 eV, and some metals' were off by as large a share or more. A small shift whose initial- and final-state parts nearly cancel can be off by a larger one. A member with unlike atoms of an element gives the sort that its note names. Unless the quantity names an element, that atom can be of another element from one member to the next, as the one that binds comes first. Outside metals each face has its own zero, its vacuum level, so a change of binding energy between faces includes that of their potentials, and spectra wouldn't show it as it stands. Members can differ in their site and coverage, and their own records have the known errors."], "members": [{"member": "bare C54-TiSi₂(001)", "note": "1s of C in ZnMe2, bonded to 3 H and Zn, and to Ti of the surface; its sort is unchecked against measurements", "r²SCAN": 283.94, "RPBE": 283.97, "PBEsol": 284.02}, {"member": "bare NiAl(110)", "note": "1s of C in ZnMe2, bonded to 3 H and Zn; its sort is unchecked against measurements", "r²SCAN": 282.76, "RPBE": 282.88, "PBEsol": 282.92}, {"member": "bare RuAl(110)", "note": "1s of C in ZnMe2, bonded to 3 H and Zn; its sort is unchecked against measurements", "r²SCAN": 283.22, "RPBE": 283.32, "PBEsol": 283.38}], "agreement": {"margin": 0.1, "all methods": {"on_each_member's_sign": {"agree": 3, "disagree": 0}, "on_each_pair's_order": {"agree": 3, "disagree": 0}}, "RPBE against r²SCAN": {"on_each_member's_sign": {"agree": 3, "disagree": 0}, "on_each_pair's_order": {"agree": 3, "disagree": 0}, "mean_difference": 0.0833, "mean_absolute_difference_as_percent_of_the_mean_size": 0.0, "mean_absolute_difference_in_changes_between_members_as_percent_of_their_mean_size": 7.6}, "PBEsol against r²SCAN": {"on_each_member's_sign": {"agree": 3, "disagree": 0}, "on_each_pair's_order": {"agree": 3, "disagree": 0}, "mean_difference": 0.133, "mean_absolute_difference_as_percent_of_the_mean_size": 0.0, "mean_absolute_difference_in_changes_between_members_as_percent_of_their_mean_size": 6.8}}}, {"quantity": "shift from free ZnMe2's C bonded to 3 H and Zn, in eV", "methods_and_checks": ["Plane-wave PAW DFT in VASP 6.6.1, as the difference of total energies with and without a core hole, corrected on a surface for the hole's periodic images. Each functional takes the same structure, which r²SCAN+rVV10 in our DFT code relaxed, mostly from a learned potential's proposal. Each element's binding energies are tied to one measured line, so the functionals' agreement on their size shows little, and it's their changes between members that test them. The runs have a frozen core, and on our test molecules r²SCAN's 2p shifts of Al, Si, P and S were on average 6 to 7% larger than all-electron PySCF's, by up to 0.6 eV, and some metals' were off by as large a share or more. A small shift whose initial- and final-state parts nearly cancel can be off by a larger one. A member with unlike atoms of an element gives the sort that its note names. Unless the quantity names an element, that atom can be of another element from one member to the next, as the one that binds comes first. Outside metals each face has its own zero, its vacuum level, so a change of binding energy between faces includes that of their potentials, and spectra wouldn't show it as it stands. Members can differ in their site and coverage, and their own records have the known errors."], "members": [{"member": "bare C54-TiSi₂(001)", "note": "1s of C in ZnMe2, bonded to 3 H and Zn, and to Ti of the surface; counted from free ZnMe2's C bonded to 3 H and Zn; its sort is unchecked against measurements", "r²SCAN": -1.86, "RPBE": -1.92, "PBEsol": -1.82}, {"member": "bare NiAl(110)", "note": "1s of C in ZnMe2, bonded to 3 H and Zn; counted from free ZnMe2's C bonded to 3 H and Zn; its sort is unchecked against measurements", "r²SCAN": -1.97, "RPBE": -2.05, "PBEsol": -1.96}, {"member": "bare RuAl(110)", "note": "1s of C in ZnMe2, bonded to 3 H and Zn; counted from free ZnMe2's C bonded to 3 H and Zn; its sort is unchecked against measurements", "r²SCAN": -1.59, "RPBE": -1.65, "PBEsol": -1.51}], "agreement": {"margin": 0.1, "all methods": {"on_each_member's_sign": {"agree": 3, "disagree": 0}, "on_each_pair's_order": {"agree": 3, "disagree": 0}}, "RPBE against r²SCAN": {"on_each_member's_sign": {"agree": 3, "disagree": 0}, "on_each_pair's_order": {"agree": 3, "disagree": 0}, "mean_difference": -0.0667, "mean_absolute_difference_as_percent_of_the_mean_size": 3.7, "mean_absolute_difference_in_changes_between_members_as_percent_of_their_mean_size": 5.3}, "PBEsol against r²SCAN": {"on_each_member's_sign": {"agree": 3, "disagree": 0}, "on_each_pair's_order": {"agree": 3, "disagree": 0}, "mean_difference": 0.0433, "mean_absolute_difference_as_percent_of_the_mean_size": 2.4, "mean_absolute_difference_in_changes_between_members_as_percent_of_their_mean_size": 18.4}}}, {"quantity": "shift from the substrate's own line, of a surface atom that the species has changed, in eV", "methods_and_checks": ["Plane-wave PAW DFT in VASP 6.6.1, as the difference of total energies with and without a core hole, corrected on a surface for the hole's periodic images. Each functional takes the same structure, which r²SCAN+rVV10 in our DFT code relaxed, mostly from a learned potential's proposal. Each element's binding energies are tied to one measured line, so the functionals' agreement on their size shows little, and it's their changes between members that test them. The runs have a frozen core, and on our test molecules r²SCAN's 2p shifts of Al, Si, P and S were on average 6 to 7% larger than all-electron PySCF's, by up to 0.6 eV, and some metals' were off by as large a share or more. A small shift whose initial- and final-state parts nearly cancel can be off by a larger one. A member with unlike atoms of an element gives the sort that its note names. Unless the quantity names an element, that atom can be of another element from one member to the next, as the one that binds comes first. Outside metals each face has its own zero, its vacuum level, so a change of binding energy between faces includes that of their potentials, and spectra wouldn't show it as it stands. Members can differ in their site and coverage, and their own records have the known errors."], "members": [{"member": "bare C54-TiSi₂(001)", "note": "2p3/2 of surface Ti bonded to H and 8 Si, and to C and Zn of the species; its sort is unchecked against measurements", "r²SCAN": 0.74, "RPBE": 0.67, "PBEsol": 0.68}, {"member": "bare NiAl(110)", "note": "2p3/2 of surface Al bonded to 6 Ni and 4 Al, and to Zn of the species; its sort is unchecked against measurements", "r²SCAN": -0.03, "RPBE": -0.01, "PBEsol": 0.02}, {"member": "bare RuAl(110)", "note": "3d5/2 of surface Ru bonded to 6 Al and 4 Ru, and to Zn of the species; its sort is unchecked against measurements", "r²SCAN": 0.12, "RPBE": 0.11, "PBEsol": 0.13}], "agreement": {"margin": 0.1, "all methods": {"on_each_member's_sign": {"agree": 2, "disagree": 0, "too_close_to_tell": 1}, "on_each_pair's_order": {"agree": 3, "disagree": 0}}, "RPBE against r²SCAN": {"on_each_member's_sign": {"agree": 2, "disagree": 0, "too_close_to_tell": 1}, "on_each_pair's_order": {"agree": 3, "disagree": 0}, "mean_difference": -0.02, "mean_absolute_difference_as_percent_of_the_mean_size": 11.2, "mean_absolute_difference_in_changes_between_members_as_percent_of_their_mean_size": 11.7}, "PBEsol against r²SCAN": {"on_each_member's_sign": {"agree": 2, "disagree": 0, "too_close_to_tell": 1}, "on_each_pair's_order": {"agree": 3, "disagree": 0}, "mean_difference": 0.0, "mean_absolute_difference_as_percent_of_the_mean_size": 13.5, "mean_absolute_difference_in_changes_between_members_as_percent_of_their_mean_size": 14.3}}}]}